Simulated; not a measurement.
{"series": "Ions by the loss of AsH3 from BHₙ(AsH3), in the gas", "what_changes": "the number of H ligands, n", "about": "These values are gathered from the members' own records, and the series may have further members that aren't given here. A pair of members is compared in the methods that have both. The methods disagree on it if two put it in opposite orders, each by more than any stated margin, and it's otherwise too close to tell if one is within that margin. Signs are counted likewise. A percentage is null where the mean size is within the margin. Agreement between methods doesn't show that they're right.", "quantities": [{"quantity": "the threshold at 0 K of dissociative ionisation, in eV", "methods_and_checks": ["A threshold is the least energy that an electron has to bring for the parts at rest, with no barrier or resonance calculated, and a negative one means that the step gives out energy. Single points in PySCF, in a triple-zeta basis with diffuse functions (quadruple zeta for CCSD(T)), on ωB97X-D3(BJ) structures, with a shared spin–orbit shift and, unless the value is vertical, zero-point energy. A member may never have been made. Each ion has the lowest form that any start reached. Other isomers weren't searched for, and may lie lower. The check that follows covers only the members that are marked as within it. On 16 measured thresholds of dissociative ionisation (of halomethanes, three hydrides and three carbonyls), ωB97M-V is off by a mean of 0.25 eV (2.1%), which passes the limit of 3% that was set beforehand, as do its trends."], "members": [{"member": "e⁻ + B(AsH3) → B⁺ + AsH3 + 2 e⁻", "ωB97M-V": 8.43, "PBE0-D3(BJ)": 9.11, "r²SCAN-D4": 9.24, "B2GP-PLYP-D3(BJ)": 8.68, "CCSD(T)": 8.41}, {"member": "e⁻ + BH(AsH3) → BH⁺ + AsH3 + 2 e⁻", "note": "The methods disagree on the spin of BH(AsH3): the singlet is lower in ωB97M-V, by up to 0.08 eV. The relaxed BH(AsH3) is taken as the triplet in every method. One start of BH(AsH3) rearranged or fell apart, and ended 3.5 eV lower in the search's def2-SVP. The values are for the intact form.", "ωB97M-V": 9.9, "PBE0-D3(BJ)": 10.36, "r²SCAN-D4": 10.4, "B2GP-PLYP-D3(BJ)": 9.91, "CCSD(T)": 9.96}, {"member": "e⁻ + BH2(AsH3) → BH2⁺ + AsH3 + 2 e⁻", "ωB97M-V": 9.19, "PBE0-D3(BJ)": 9.67, "r²SCAN-D4": 9.76, "B2GP-PLYP-D3(BJ)": 9.23, "CCSD(T)": 9.25}, {"member": "e⁻ + BH3(AsH3) → BH3⁺ + AsH3 + 2 e⁻", "ωB97M-V": 12.48, "PBE0-D3(BJ)": 12.57, "r²SCAN-D4": 12.47, "B2GP-PLYP-D3(BJ)": 12.46, "CCSD(T)": 12.59}], "agreement": {"margin": 0.05, "all methods": {"on_each_member's_sign": {"agree": 4, "disagree": 0}, "on_each_pair's_order": {"agree": 6, "disagree": 0}}, "PBE0-D3(BJ) against ωB97M-V": {"on_each_member's_sign": {"agree": 4, "disagree": 0}, "on_each_pair's_order": {"agree": 6, "disagree": 0}, "mean_difference": 0.427, "mean_absolute_difference_as_percent_of_the_mean_size": 4.3, "mean_absolute_difference_in_changes_between_members_as_percent_of_their_mean_size": 13.9}, "r²SCAN-D4 against ωB97M-V": {"on_each_member's_sign": {"agree": 4, "disagree": 0}, "on_each_pair's_order": {"agree": 6, "disagree": 0}, "mean_difference": 0.468, "mean_absolute_difference_as_percent_of_the_mean_size": 4.7, "mean_absolute_difference_in_changes_between_members_as_percent_of_their_mean_size": 19.7}, "B2GP-PLYP-D3(BJ) against ωB97M-V": {"on_each_member's_sign": {"agree": 4, "disagree": 0}, "on_each_pair's_order": {"agree": 6, "disagree": 0}, "mean_difference": 0.07, "mean_absolute_difference_as_percent_of_the_mean_size": 0.8, "mean_absolute_difference_in_changes_between_members_as_percent_of_their_mean_size": 6.5}, "CCSD(T) against ωB97M-V": {"on_each_member's_sign": {"agree": 4, "disagree": 0}, "on_each_pair's_order": {"agree": 6, "disagree": 0}, "mean_difference": 0.0525, "mean_absolute_difference_as_percent_of_the_mean_size": 0.6, "mean_absolute_difference_in_changes_between_members_as_percent_of_their_mean_size": 3.0}}}, {"quantity": "the threshold at 0 K of dissociative attachment, with the electron on what remains, in eV", "methods_and_checks": ["A threshold is the least energy that an electron has to bring for the parts at rest, with no barrier or resonance calculated, and a negative one means that the step gives out energy. Single points in PySCF, in a triple-zeta basis with diffuse functions (quadruple zeta for CCSD(T)), on ωB97X-D3(BJ) structures, with a shared spin–orbit shift and, unless the value is vertical, zero-point energy. A member may never have been made. Each ion has the lowest form that any start reached. Other isomers weren't searched for, and may lie lower. Thresholds of attachment aren't checked against measurements."], "members": [{"member": "e⁻ + B(AsH3) → B⁻ + AsH3", "ωB97M-V": -0.14, "PBE0-D3(BJ)": 0.0, "r²SCAN-D4": -0.09, "B2GP-PLYP-D3(BJ)": -0.01, "CCSD(T)": -0.07}, {"member": "e⁻ + BH(AsH3) → BH⁻ + AsH3", "note": "The methods disagree on the spin of BH(AsH3): the singlet is lower in ωB97M-V, by up to 0.08 eV. The relaxed BH(AsH3) is taken as the triplet in every method. One start of BH(AsH3) rearranged or fell apart, and ended 3.5 eV lower in the search's def2-SVP. The values are for the intact form.", "ωB97M-V": 0.03, "PBE0-D3(BJ)": 0.45, "r²SCAN-D4": 0.52, "B2GP-PLYP-D3(BJ)": 0.25, "CCSD(T)": 0.08}, {"member": "e⁻ + BH2(AsH3) → BH2⁻ + AsH3", "note": "The singlet of BH2⁻ lies too close to its triplet to be sure of its spin.", "ωB97M-V": 0.76, "PBE0-D3(BJ)": 0.84, "r²SCAN-D4": 0.73, "B2GP-PLYP-D3(BJ)": 0.87, "CCSD(T)": 0.78}], "agreement": {"margin": 0.05, "all methods": {"on_each_member's_sign": {"agree": 1, "disagree": 0, "too_close_to_tell": 2}, "on_each_pair's_order": {"agree": 3, "disagree": 0}}, "PBE0-D3(BJ) against ωB97M-V": {"on_each_member's_sign": {"agree": 1, "disagree": 0, "too_close_to_tell": 2}, "on_each_pair's_order": {"agree": 3, "disagree": 0}, "mean_difference": 0.213, "mean_absolute_difference_as_percent_of_the_mean_size": 68.8, "mean_absolute_difference_in_changes_between_members_as_percent_of_their_mean_size": 37.8}, "r²SCAN-D4 against ωB97M-V": {"on_each_member's_sign": {"agree": 2, "disagree": 0, "too_close_to_tell": 1}, "on_each_pair's_order": {"agree": 3, "disagree": 0}, "mean_difference": 0.17, "mean_absolute_difference_as_percent_of_the_mean_size": 61.3, "mean_absolute_difference_in_changes_between_members_as_percent_of_their_mean_size": 57.8}, "B2GP-PLYP-D3(BJ) against ωB97M-V": {"on_each_member's_sign": {"agree": 1, "disagree": 0, "too_close_to_tell": 2}, "on_each_pair's_order": {"agree": 3, "disagree": 0}, "mean_difference": 0.153, "mean_absolute_difference_as_percent_of_the_mean_size": 49.5, "mean_absolute_difference_in_changes_between_members_as_percent_of_their_mean_size": 12.2}, "CCSD(T) against ωB97M-V": {"on_each_member's_sign": {"agree": 2, "disagree": 0, "too_close_to_tell": 1}, "on_each_pair's_order": {"agree": 3, "disagree": 0}, "mean_difference": 0.0467, "mean_absolute_difference_as_percent_of_the_mean_size": 15.1, "mean_absolute_difference_in_changes_between_members_as_percent_of_their_mean_size": 5.6}}}]}